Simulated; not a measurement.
{"formula": "TiMnRuIr", "space_group": "F-43m", "property": "altermagnetism and spin splitting", "method": {"name": "r²SCAN", "program": "dft", "known_error": "Its classing of a given order agreed with a second analysis for all 137 antiferromagnets in our tests, so it is as sure as the calculated order and structure."}, "notes": ["In the calculated order, spins are opposed in half of the Mn–Mn pairs at 4.32 Å and in all at 6.11 Å. The real crystal's pattern can be another.", "The values leave out spin–orbit coupling.", "The remaining notes are on the crystal's structure and ground state.", "A non-collinear magnetic order, of which none was calculated, may be lower.", "r²SCAN can give a metal moments that are too large, or that the real one lacks, and can choose the wrong order."], "caution": "The crystal's structure or ground state is in some doubt; see the notes after the results.", "structure": {"cell": {"a": 6.107}, "sites": [["Ti", "4a", 0, 0, 0], ["Mn", "4b", 0.5, 0.5, 0.5], ["Ru", "4c", 0.25, 0.25, 0.25], ["Ir", "4d", 0.75, 0.75, 0.75]], "relaxed_in": "r²SCAN", "starting_structure": "a calculated one from the Alexandria database"}, "values": {"is_altermagnet": false, "largest_spin_moment_within_a_sphere_μB": 3.78}, "ground_state": {"method": "r²SCAN", "program": "dft", "energy_above_hull_meV_per_atom": 23, "magnetic_order": "antiferromagnetic"}, "notes_on_the_results": {"notes": ["It isn't an altermagnet, since a translation takes one spin's atoms to the other's, which makes the two spins' bands the same at every k-point. None of the orders that were searched is one.", "The remaining notes are on the crystal's structure and ground state.", "In its magnetic order, a distortion strains the crystal by up to 0.4% and shifts atoms by up to 0.01 Å, which is averaged out in the structure that is given."]}}